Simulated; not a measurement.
{"formula": "Rh2Cu", "space_group": "C2/m", "property": "orbital make-up of the electronic states", "method": {"name": "r²SCAN, with Löwdin's projections of the states", "program": "our DFT code", "known_error": "In our tests on 61 crystals, our DFT code and VASP agreed within 0.05 eV on a centre and 1 point on a share nine times in ten, but another choice of orbitals often changes a share by 10 to 60% of itself, and typically moves a centre by 0.1 eV, or by 0.3 for an early metal's d and 0.7 for a metal's p."}, "notes": ["Our DFT code projects the states on free atoms' orbitals, made orthogonal by Löwdin's method, and our own script averages over energy, so counts and shares are approximate.", "A shell's centre is the mean energy of the middle 80% of its filled states, over all its element's atoms, and its marks are the means around their 10% and 90% points. Its count includes its share of the bonds, so a formally empty shell has one too.", "Energies are from the Fermi level, and states are counted down to −12 eV. A shell may have gaps between its marks, so its centre is a mean and needn't be a level. Weight in a distant band can pull a mark far out, and the centre too.", "Densities of states are of both spins, and are converged to about 5%, except beside narrow peaks and in dips. Those at the Fermi level are averaged over about 0.1 eV, so beside a steep edge they take in its tail.", "The rest of the states lies in shells that aren't named, such as most elements' outer s, or in no orbital, as between the atoms. Most metals' empty p shells aren't projected on, so their neighbours' counts and shares take in part of that weight."], "caution": "The crystal's structure or ground state is in some doubt; see the notes after the results.", "values": {"filled_shells": {"Rh 4d": {"electrons_per_atom": 8.2, "centre_eV": -2.95, "lower_mark_eV": -5.3, "upper_mark_eV": -0.6}, "Cu 3d": {"electrons_per_atom": 9.7, "centre_eV": -2.64, "lower_mark_eV": -4.3, "upper_mark_eV": -1.1}}, "states_at_the_fermi_level_per_eV_per_atom": 1.08, "mean_states_per_eV_per_atom_in_ranges_from_the_fermi_level": {"−1.5 to 0 eV": 1.35, "−0.3 to 0 eV": 1.26, "0 to 0.3 eV": 1.14, "0 to 1.5 eV": 0.72}, "shares_at_the_fermi_level_percent": {"Rh 4d": 82, "Cu 3d": 12, "the rest": 6}, "states_at_the_fermi_level_per_eV_per_atom_of_its_element": {"Rh 4d": 1.33, "Cu 3d": 0.38}}, "structure": {"cell": {"a": 9.703, "b": 2.682, "c": 6.289, "beta": 105}, "sites": [["Rh", "4i", 0.1373, 0, 0.0256], ["Rh", "4i", 0.1969, 0, 0.6368], ["Cu", "4i", 0.4739, 0, 0.6891]], "relaxed_in": "r²SCAN", "starting_structure": "a calculated one from the Alexandria database"}, "ground_state": {"method": "r²SCAN", "program": "our DFT code", "energy_above_hull_meV_per_atom": 70, "magnetic_order": "ferromagnetic"}, "notes_on_the_results": {"notes": ["Within 1.5 eV of the Fermi level the density of states, per eV and atom and averaged over about 0.1 eV, is highest (1.55) at −1.35 eV. Within 1.5 eV of the Fermi level it is lowest (0.30) at +1.25 eV.", "The remaining notes are on the crystal's structure and ground state.", "DFT often gives a metal weak moments that the real one lacks, so this one's may not be real.", "The ground state leaves out spin–orbit coupling, which is strong on Rh, and can change or remove the moments, and with them the order and any gap."]}, "run_times": {"this_property": ["Our DFT code, r²SCAN single point with density of states (6 atoms, 1,176 k-points, 6,875-point k-mesh for the density of states, spin-polarised): 2.8 min on 16 vCPUs (Intel Xeon)."]}}